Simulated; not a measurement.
{"formula": "Na2PuCdSb2", "space_group": "Pmc2_1", "property": "relaxed structure and formation energy", "method": {"name": "r²SCAN+rVV10", "program": "dft", "known_error": "On compounds of Pa to Cm in our tests, with or without rVV10, it missed over 50 measured formation enthalpies by 0.07 to 0.08 eV per atom and 147 volumes by 2.2% on average. Its competing phases and elements may have used any of our builds. Put on one zero, their energies agreed within 0.13 meV per atom in nine of ten, but about one magnetic run in fifty ended in another state."}, "notes": ["A learned potential took the relaxation's first steps, and DFT finished it. No distortion of lower symmetry was looked for, except any that an order of spins or orbitals brings, so the crystal may be unstable against one.", "The values with spin–orbit coupling rest on a further run, with no atom moved and the spins started along c. All the others leave it out. With Pa to Cm we haven't tested the coupling's effect on the formation energy against measurement, and it can differ much between functionals and between programs.", "The hull is built from a list of measured and predicted phases of these elements, in the same method. Most of those were relaxed by a learned potential and then loosely by DFT, which in a few left the potential's cell as it was.", "In our tests the cohesive energies of Th to Cm missed by up to 1 eV per atom.", "The density takes Pu's mass number as 244.", "The states at the Fermi level are averaged over about 0.1 eV.", "A label such as Na1 counts that element's sites, in the structure's order.", "Our list of phases has no other structure of this formula, so none was compared.", "A partly filled 5f shell has several states in r²SCAN, and a calculation can end in one that is up to 0.1 eV per atom above the lowest, with another gap and another ranking of the magnetic orders. In our tests, r²SCAN's volumes for metals with moments on plutonium ran from 6% too small to 10% too large.", "The moments on plutonium are the spins alone, without the orbital moment, which opposes the spin and is usually as large or larger. The real moments on plutonium, and their order, may be quite different, and in many such metals they vanish. With five 5f electrons plutonium's real moment is about 1 μB at most, and with six it is zero, so a larger spin here doesn't mean a larger real moment.", "Plutonium has no stable isotope, so this crystal is radioactive.", "DFT can miss strong correlation in the 5f bands of plutonium, so the real states at the Fermi level may be quite different.", "r²SCAN+rVV10 can give a metal moments that are too large, or that the real one lacks, and can choose the wrong order."], "caution": "Some of these results are doubtful; see the notes after them.", "values": {"formation_energy_eV_per_atom": -0.589, "energy_above_hull_meV_per_atom": 28, "cohesive_energy_eV_per_atom": 2.74, "band_gap_eV": 0.0, "states_at_fermi_level_per_eV_per_atom": 0.31, "unenhanced_sommerfeld_coefficient_mJ_per_K2_per_mol_of_atoms": 0.74, "density_g_per_cm3": 6.51, "volume_Å3_per_atom": 27.46, "magnetic_order": "ferromagnetic", "kind_of_order_is_decided_in_this_method": false, "net_moment_μB_per_formula_unit": 5.95, "formation_energy_with_spin_orbit_eV_per_atom": -0.562, "band_gap_with_spin_orbit_eV": 0.0, "states_at_fermi_level_with_spin_orbit_per_eV_per_atom": 0.53, "dimensions_of_bonding": 3, "is_polar": true, "nearest_neighbours_Å": {"Cd–Sb": 2.86, "Na–Sb": 3.08, "Pu–Sb": 3.18}, "neighbours": {"Na1": "4 Sb (1 at 3.08, 2 at 3.09 and 1 at 3.11 Å), 4 Na (2 at 3.47 and 2 at 3.52 Å), 2 Cd at 3.56 Å and 2 Pu at 3.67 and 3.85 Å", "Na2": "5 Sb (2 at 3.25, 1 at 3.26 and 2 at 3.62 Å), 4 Na (2 at 3.47 and 2 at 3.52 Å) and 2 Cd at 3.67 and 3.70 Å", "Pu": "5 Sb (1 at 3.18, 2 at 3.26 and 2 at 3.30 Å), 4 Cd (2 at 3.44 and 2 at 3.67 Å), 2 Na at 3.67 and 3.85 Å and 2 Pu at 3.93 Å", "Cd": "4 Sb (2 at 2.86 and 2 at 3.00 Å), 4 Pu (2 at 3.44 and 2 at 3.67 Å) and 4 Na (2 at 3.56, 1 at 3.67 and 1 at 3.70 Å)", "Sb1": "2 Cd at 2.86 Å, 6 Na at 3.08 to 3.62 Å and 1 Pu at 3.18 Å", "Sb2": "2 Cd at 3.00 Å, 3 Na (2 at 3.09 and 1 at 3.26 Å) and 4 Pu (2 at 3.26 and 2 at 3.30 Å)"}, "lowest_mixture_of_other_formulas": [{"formula": "PuSb", "space_group": "Fm-3m", "share_of_atoms": 0.333, "formation_energy_eV_per_atom": -0.962, "structure_is_from": "the Materials Project"}, {"formula": "Na3Sb", "space_group": "P6_3/mmc", "share_of_atoms": 0.306, "formation_energy_eV_per_atom": -0.56, "structure_is_from": "the Materials Project"}, {"formula": "NaCdSb", "space_group": "P6_3mc", "share_of_atoms": 0.271, "formation_energy_eV_per_atom": -0.434, "structure_is_from": "our own calculations"}, {"formula": "Na2Cd11", "space_group": "Pm-3", "share_of_atoms": 0.09, "formation_energy_eV_per_atom": -0.088, "structure_is_from": "the Materials Project"}], "energy_above_that_mixture_meV_per_atom": 28}, "structure": {"cell": {"a": 4.684, "b": 9.2, "c": 7.646}, "sites": [["Na", "2a", 0, 0.1654, 0], ["Na", "2b", 0.5, 0.0756, 0.3162], ["Pu", "2a", 0, 0.4505, 0.3682], ["Cd", "2b", 0.5, 0.3149, 0.6999], ["Sb", "2a", 0, 0.1601, 0.5934], ["Sb", "2b", 0.5, 0.3733, 0.0857]], "relaxed_in": "r²SCAN+rVV10", "before_relaxation": {"source": "a calculated one from the Alexandria database", "space_group": "Pmc2_1", "cell": {"a": 4.727, "b": 9.341, "c": 7.606}, "sites": [["Na", "2a", 0, 0.1662, 0], ["Na", "2b", 0.5, 0.0768, 0.3105], ["Pu", "2a", 0, 0.4536, 0.3675], ["Cd", "2b", 0.5, 0.3129, 0.6972], ["Sb", "2a", 0, 0.1613, 0.5847], ["Sb", "2b", 0.5, 0.3775, 0.0878]]}}, "notes_on_the_results": {"notes": ["The formation energy is relative to bcc Na, distorted δ-Pu (not its usual form, antiferromagnetic in r²SCAN+rVV10, unlike the real metal), hcp Cd and rhombohedral Sb.", "The magnetic order is undecided, since the lowest states are too close to rank with confidence.", "Spin–orbit coupling's change in the states at the Fermi level is so large that it may come from a sharp peak in the density of states, and is then unreliable."]}, "run_times": {"relaxation_and_ground_state": ["The learned potential PET-OMat, first guess at the structure, which DFT may not use (12 atoms): 13 s on 4 vCPUs (AMD EPYC).", "r²SCAN+rVV10 single point (12 atoms, 45 k-points, spin-polarised): 13 min on 4 vCPUs (Intel Xeon).", "r²SCAN+rVV10 single point, 17 runs (spin-polarised): from 45 s (24 atoms, 80 k-points, light settings) to 38 min (48 atoms, 80 k-points) on 16 vCPUs, summing to 2.6 h.", "r²SCAN+rVV10 single point (48 atoms, 48 k-points, spin-polarised, light settings): 24 min on 32 vCPUs (Intel Xeon).", "r²SCAN+rVV10 relaxation (12 atoms, 120 k-points, spin-polarised, 6 steps): 3.8 min on 16 vCPUs (AMD EPYC).", "r²SCAN+rVV10 relaxation, with its SCF unconverged (48 atoms, 40 k-points, spin-polarised, 4 steps): 2.1 h on 16 vCPUs (Intel Xeon).", "r²SCAN+rVV10 relaxation, unfinished (48 atoms, 40 k-points, spin-polarised): 5.0 h on 32 vCPUs (Intel Xeon).", "r²SCAN+rVV10 single point, with its SCF unconverged (24 atoms, 160 k-points, spin-polarised): 16 min on 16 vCPUs (Intel Xeon).", "r²SCAN+rVV10 single point with band energies, 3 runs (12 atoms, 320 k-points, spin-polarised): from 10 min (bands at 7 k-points) to 18 min (bands at 137 k-points) on 16 vCPUs (Intel Xeon), summing to 41 min.", "r²SCAN+rVV10 single point with density of states (12 atoms, 72 k-points, 576-point k-mesh for the density of states, spin-polarised): 4.2 min on 16 vCPUs (Intel Xeon).", "r²SCAN+rVV10+SOC single point with density of states (12 atoms, 72 k-points, 576-point k-mesh for the density of states): 36 min on 16 vCPUs (Intel Xeon).", "Together these used 277 vCPU-hours."]}}